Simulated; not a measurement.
{"step": "Ni(CO)4* → Ni(CO)3* + CO*", "covered_by": "I*, 5 in the cell, or 4.3 a nm²", "face": "NiSi(111)", "about": "Part of a network of reactions for the thermal atomic layer deposition of NiSi on itself. The slab was cut from the crystal at rev-vdW-DF2's lattice (a = 5.156, b = 3.364, c = 5.600 Å), and is 8.2 Å thick, with its lowest 57% of atoms held and Ni and Si outermost. In rev-vdW-DF2 it had the lowest surface energy, by only 1 to 3%, of 39 endings of 9 low-index faces that aren't polar, each in its smallest cell, at chemical potentials midway between those of the film's equilibria with its two neighbouring solids. In rev-vdW-DF2's tests of this slab with Cl, CO and an adatom, a finer k-mesh than the energies' moved an energy of adsorption by up to 0.01 eV (0.8%), a wider cell (where the site was the same) by 0.009 eV (0.7%), and more held layers by 0.03 eV (2.3%), where the percentages are of those energies' mean size.", "method": "Plane-wave PAW DFT in our DFT code. rev-vdW-DF2 made the structures and vibrations, from starts that learned potentials proposed, and r²SCAN+rVV10, optB88-vdW and RPBE are single points on those structures. optB88-vdW is close kin to rev-vdW-DF2, so their agreement shows little. RPBE has no dispersion, so it binds large fragments too weakly, to the slab and to each other. A star marks what is adsorbed. Energies are electronic, with no zero-point energy unless they say so. PET-MAD ran with D3 dispersion. The slab is Ni42Si48, with its lowest 51 atoms held, in a cell of 1.16 nm² by 25 Å, with a dipole correction. Its k-mesh is 2×2 shifted for structures and 3×3 shifted for energies, which are extrapolated from a Gaussian smearing of 0.2 eV. Each energy had a search for lower electronic states. rev-vdW-DF2's also tested for a magnet, and the other methods have spin only where it found one. In a bond or a structure the slab's atoms are marked (s) and the layer's (l), and z is from the slab's highest atom under the layer alone. Atoms count as bonded within 1.22 times the sum of their covalent radii plus 0.1 Å, and hollows of different stacking aren't told apart. Wavenumbers are with the slab held still, so by the reduced mass the stretch of a bond to one of its atoms is too low, by up to about half where that atom is much the lighter. The layer is held still too, so the stretch of a heavy atom's bond to one of its light atoms can be several times too low. The layer's copies are spectators, and whatever the equation names is added to them. Every structure has that same count, which stay whole on the slab but are arranged anew, and its energy is taken against the layer alone, as its own search arranged it, which needn't be the lowest way. What is added can squeeze the spectators into the rest of a small cell, which can cost more than on a wide face at this coverage. Only a metal atom that is added, bare or in a complex, may bond to spectators, and not if one of its ligands is their like. Any other bond to one counts as another species, and so as another step. Whether such a layer would form, or last at a process's temperature, isn't tested here. Each reactant and product is at its lowest found, in a cell of its own with the whole layer. But Ni(CO)4* was sought by landing the free molecule, so a lower form may lie behind a barrier. A path may pass through such a form, and the values still count from the given one.", "the_layer_alone_in_rev-vdW-DF2": {"copies_by_their_bonds": {"I to 1 Ni and 1 Si": 3, "I to 1 Si": 2}}, "search": "The learned potential PET-MAD began 18 scans and 40 guesses with the bonds half made, tried tops in 112 further arrangements of the spectators, and refined the lowest. DFT tried 2 of its lowest paths, and a lower one may exist. Moves between sites, of the spectators too, are taken to be faster than the step.", "known_errors": ["Against 15 barriers of small molecules on Ru, Rh, Ir and NiAl, derived from measurements (three are those of functionals that match molecular beams, one of them RPBE), the mean absolute error was 0.41 eV (46% of the mean size) in rev-vdW-DF2, 0.50 (55%) in r²SCAN+rVV10, 0.35 (39%) in optB88-vdW and 0.16 (18%) in RPBE. On average rev-vdW-DF2 put the 7 from the gas 0.56 eV (77%) too low, the 5 splittings on the surface 0.29 eV (31%) too low and the 3 recombinations 0.28 eV (22%) too high. In rev-vdW-DF2, 29 differences between them of over 0.2 eV (0.87 on average) were 58% off, and 86% had the right sign. So rev-vdW-DF2 missed our pass mark (0.2 eV and 25%, with differences under 50% off and 85% right in sign). RPBE met it. Trends between faces are barely tested. No measured case had a halogen, a precursor or a large ligand, or was on Mo or a silicide.", "In all 26 whole reactions that were checked against tabulated enthalpies (of metal halides, carbonyls and RuO₄), all four methods put the way from the gaseous precursor to the film too far uphill, by a mean 1.6 to 1.9 eV a molecule (47% to 57% of the mean size). Their spread doesn't show this error, and how it's shared among the steps is unknown.", "That check is of clean faces. Among spectators only two values were checked, water's binding among O on Ru and CO's barrier to burning among O on Rh (with 0.44 of a layer, against the measured 0.5), and the mean absolute error was 0.18 eV (20% of the mean size) in rev-vdW-DF2, 0.33 (37%) in r²SCAN+rVV10, 0.18 (21%) in optB88-vdW and 0.27 (30%) in RPBE. These are too few for a pass.", "A lower arrangement may exist. A fragment that is no step's reactant has seldom had such a start.", "Of 161 random states and tops on covered faces, a search twice as long from another seed found one lower by over 0.1 eV for 29 (18%), by 1.12 eV at most, and only a higher one for 25. It found one for 1 of the 2 that had none.", "In 14 random cases with no spin in the narrower cells, VASP's r²SCAN+rVV10 gave the saddles' heights over their two ends within 0.008 eV of this program's on average (1.0% of their mean size), and 0.04 eV at worst."], "outcome": "The top is a saddle that was converged on DFT's forces, with a negative curvature along its mode. DFT relaxations from its two sides gave the structures before and after it. Those could stop at 0.05 eV/Å, so either may be a shelf and no true minimum.", "top_above_the_reactants_eV": {"covered": {"rev-vdW-DF2": 0.5, "r²SCAN+rVV10": 0.36, "optB88-vdW": 0.62, "RPBE": 2.02, "range": "1.66 eV, 190% of their mean size (0.26 eV without RPBE)"}, "clean": {"rev-vdW-DF2": 0.22, "r²SCAN+rVV10": 0.21, "optB88-vdW": 0.26, "RPBE": 0.2}}, "top_above_the_free_molecule_eV": {"covered": {"rev-vdW-DF2": 0.13, "r²SCAN+rVV10": -0.08, "optB88-vdW": 0.1, "RPBE": 2.24, "range": "2.32 eV, 364% of their mean size (0.21 eV without RPBE)", "signs": "differ"}, "clean": {"rev-vdW-DF2": -0.93, "r²SCAN+rVV10": -1.26, "optB88-vdW": -0.82, "RPBE": 0.71}}, "rise_of_the_top_from_the_clean_face_eV": {"rev-vdW-DF2": 1.06, "r²SCAN+rVV10": 1.18, "optB88-vdW": 0.93, "RPBE": 1.54, "range": "0.61 eV, 52% of their mean size (0.25 eV without RPBE)", "signs": "agree"}, "entrance": "PET-MAD pressed the molecule through the layer onto the slab and lifted it off in several ways, and DFT relaxed only the highest point of the lowest one or two, with the height of its centre held and springs that keep its bonds from stretching far, which can raise it. A point whose layer then moved by over 0.8 Å is passed over, so the easiest way in may be lower. It lay 4.0 Å from the slab, and at -0.24 eV against the free molecule in rev-vdW-DF2. So no clear barrier over the gas was seen, but the potential may hide one further in. The layer moved by up to 0.3 Å in that relaxation, so a point further in may lie higher.", "rates": {"about": "By transition-state theory, at kT/h over the highest in free energy of the top and the two sides, with no tunnelling, diffusion or count of equivalent paths. Where two fragments meet, a constant is per site, and is to be multiplied by both coverages. The adsorbate's atoms vibrate harmonically on a rigid slab, with imaginary modes and those under 50 cm⁻¹ raised to that, which understates the entropy of what is loosely bound. They leave out the layer's own vibrations and the entropy of its arrangements. The products apart have no energy here, so no rise to them is counted.", "°C": [200, 300, 400], "forward": {"rev-vdW-DF2_zero_point_change_to_the_top_eV": -0.01, "rev-vdW-DF2_prefactor_over_the_top_at_300_°C_per_s": "2.4e+09", "log10_rate_constant_per_s": {"rev-vdW-DF2": [4.2, 5.1, 5.6], "r²SCAN+rVV10": [5.7, 6.2, 6.6], "optB88-vdW": [2.9, 4.0, 4.7], "RPBE": [-11.9, -8.3, -5.7], "range": [17.6, 14.5, 12.3], "range_without_RPBE": [2.8, 2.2, 1.9]}}, "from_the_gas": {"about": "Of an ideal gas that is trapped at every collision, and then either leaves or takes this step, on 15 sites a nm². It assumes a free way to where the path begins, which may be a ready hole in the layer, so the real chance may be orders of magnitude lower.", "collisions_per_site_and_s_at_10_Pa": [6200.0, 5600.0, 5200.0], "log10_chance_per_collision_if_the_way_in_is_free": {"rev-vdW-DF2": [-8.6, -8.2, -8.0], "r²SCAN+rVV10": [-6.3, -6.3, -6.3], "optB88-vdW": [-8.3, -8.0, -7.7], "RPBE": [-31.1, -26.8, -23.8], "range": [24.8, 20.5, 17.5], "range_without_RPBE": [2.3, 1.9, 1.7]}}}, "in_rev-vdW-DF2": {"apart": {"Ni(CO)4*": "it lies clear of the slab"}, "along_the_path": {"before": {"eV_against_the_top_on_the_structures_mesh": -0.13, "parting_Ni1–C6_Å": 2.18, "bonded": "Ni to 1 Ni and 2 Si; C to 1 Ni and 3 Si; O to 1 Si; C to 1 Ni"}, "top": {"eV_against_the_top_on_the_structures_mesh": 0.0, "parting_Ni1–C6_Å": 2.7, "bonded": "Ni to 2 Si; C to 1 Ni and 3 Si; O to 1 Si; C to 1 Ni; Ni to a spectator's I"}, "after": {"eV_against_the_top_on_the_structures_mesh": -0.03, "parting_Ni1–C6_Å": 2.98, "bonded": "Ni to 2 Si; C to 1 Ni and 3 Si; O to 1 Si; C to 1 Ni; Ni to a spectator's I"}}, "at_the_top": {"bonds_to_the_slab_Å": {"Ni1–Si(s)": [2.41, 2.55], "C4–Si(s)": [1.88, 2.14, 2.41], "C4–Ni(s)": [2.12], "O5–Si(s)": [1.69], "C6–Ni(s)": [1.8]}, "own_bonds_Å": {"Ni1–C2": 1.79, "C2–O3": 1.15, "Ni1–C4": 2.0, "C4–O5": 1.43, "C6–O7": 1.15, "Ni1–C8": 1.85, "C8–O9": 1.14}, "bader_charge_e": -2.16, "bader_charges_e": {"Ni1": 0.37, "C2": 0.95, "O3": -1.1, "C4": -0.79, "O5": -1.29, "C6": 0.9, "O7": -1.12, "C8": 1.02, "O9": -1.1}, "work_function_eV": {"the_layer_alone": 4.87, "with_it": 5.03}, "wavenumbers_cm-1": "30i 61 63 82 87 108 114 150 190 278 301 336 366 370 378 381 414 415 461 477 498 631 676 869 1969 2022 2059", "to_the_nearest_spectators_Å": ["Ni1–I(l) 2.99", "O7–I(l) 3.20", "C6–I(l) 3.47"], "structure_Å": "Ni1 0.00 0.00 1.68; C2 -0.27 -1.54 2.55; O3 -0.39 -2.48 3.21; C4 0.57 1.39 0.36; O5 1.27 2.53 0.87; C6 -2.69 0.25 1.71; O7 -2.89 0.03 2.83; C8 -0.26 1.32 2.96; O9 -0.38 2.15 3.73; Si(s) -0.95 -1.42 -0.21; Si(s) 1.87 -0.30 0.20; Ni(s) 1.37 1.08 -1.58; Si(s) -0.91 1.96 -0.64; Si(s) 2.39 2.78 -0.37; Ni(s) -2.60 0.40 -0.08; I(l) 2.79 0.22 2.74; I(l) -5.93 -0.61 2.11; I(l) -4.02 3.38 2.36"}}, "notes": ["Ni(CO)4* is bound differently on the clean face (Ni to 1 Ni and 2 Si; C to 1 Ni; C to 1 Ni and 2 Si; O to 1 Si), so the two faces' values are of unlike states.", "On the clean face, the Ni–C distance is already 2.46 Å in the minimum before the saddle, which is past what counts as a bond.", "In RPBE the reactant lies above the free molecule at this structure, so barriers and rates from that state mean little there."], "doubts": ["Some of these results are doubtful; see the notes after them."], "notes_on_the_results": {"doubts": ["In rev-vdW-DF2 2 of 5 starts of Ni(CO)4* on the clean face didn't stay as they were. The lowest of those became Ni(CO)3* + CO*, 0.41 eV below the given state, which may be short-lived."]}, "run_times": ["a search for a fragment's layers with the learned potential PET-MAD (102 atoms): 2,554 s on 16 vCPUs (AMD EPYC).", "anneals by molecular dynamics, and relaxations with a learned potential, and not DFT (95 atoms): 76 s on one shared H100.", "relaxations with a learned potential, and not DFT (95 atoms): 1 s on one shared H100.", "rev-vdW-DF2 relaxation of a slab in our DFT code, 5 runs (95 atoms): 68 to 119 s each on 16 vCPUs (AMD EPYC).", "rev-vdW-DF2 single point on a slab in our DFT code, with a search for lower electronic states, 3 runs (95 to 104 atoms): 61 to 370 s each on 16 vCPUs (AMD EPYC, Intel Xeon).", "a search for a fragment's poses with the learned potential PET-MAD (99 atoms): 2,211 s on 16 vCPUs (Intel Xeon).", "a search for a step's saddles with the learned potential PET-MAD, 2 runs (99 to 104 atoms): 1,920 to 2,668 s each on 16 vCPUs (AMD EPYC, Intel Xeon).", "a search for a fragment's poses among spectators with the learned potential PET-MAD (104 atoms): 803 s on 16 vCPUs (AMD EPYC).", "rev-vdW-DF2 search for a saddle and its ends in our DFT code, with the learned potential PET-MAD choosing the steps (104 atoms): 1,026 s on 16 vCPUs (Intel Xeon).", "r²SCAN+rVV10 single point on a slab in our DFT code, with a search for lower electronic states, 2 runs (95 to 104 atoms): 200 to 587 s each on 16 vCPUs (AMD EPYC, Intel Xeon).", "optB88-vdW single point on a slab in our DFT code, with a search for lower electronic states, 2 runs (95 to 104 atoms): 64 to 153 s each on 16 vCPUs (AMD EPYC, Intel Xeon).", "RPBE single point on a slab in our DFT code, with a search for lower electronic states, 2 runs (95 to 104 atoms): 66 to 74 s each on 16 vCPUs (AMD EPYC, Intel Xeon).", "rev-vdW-DF2 force constants of an adsorbate by finite differences in our DFT code, 2 runs (104 atoms): 551 to 1,898 s each on 16 vCPUs (AMD EPYC, Intel Xeon)."]}